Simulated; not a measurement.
{"formula": "AgCdSb", "space_group": "F-43m", "property": "band gap", "method": {"name": "HSE06, without phonons or spin–orbit coupling, but for the values that name the coupling", "program": "dft", "known_error": "In our tests HSE06 closed several narrow gaps, of up to 0.3 eV, and an optical one of 0.75 eV. A zero can also be false where the real crystal has a lower symmetry."}, "values": {"band_gap_eV": 0.0, "band_gap_with_spin_orbit_eV": 0.0}, "structure": {"cell": {"a": 6.578}, "sites": [["Ag", "4a", 0, 0, 0], ["Cd", "4c", 0.25, 0.25, 0.25], ["Sb", "4d", 0.75, 0.75, 0.75]], "relaxed_in": "r²SCAN+rVV10", "starting_structure": "a calculated one from the Materials Project"}, "ground_state": {"method": "r²SCAN+rVV10", "program": "dft", "energy_above_hull_meV_per_atom": 70, "band_gap_eV": 0.0, "band_gap_with_spin_orbit_eV": 0.0, "magnetic_order": "none"}, "notes_on_the_results": {"notes": ["When HSE06 is made self-consistent with spin–orbit coupling, there is still no gap."]}, "run_times": {"this_property": ["HSE06 single point with band energies (3 atoms, 6×6×6 k-mesh, bands at 1 k-point): 8 s on 16 vCPUs (AMD EPYC).", "r²SCAN+SOC single point with band energies (3 atoms, 7×7×7 k-mesh, with a search for the band edges): 40 s on 4 vCPUs (AMD EPYC).", "HSE06+SOC single point with band energies (3 atoms, 6×6×6 k-mesh, bands at 1 k-point): 38 s on 16 vCPUs (AMD EPYC).", "r²SCAN single point, 2 runs (3 atoms): 1 s (5×5×5 k-mesh) and 10 s (14×14×14 k-mesh) on 4 vCPUs (AMD EPYC).", "r²SCAN single point with band energies (3 atoms, 9×9×9 k-mesh, bands at 108 k-points): 11 s on 4 vCPUs (AMD EPYC).", "Together these used 16 vCPU-minutes."]}}